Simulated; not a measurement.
{"formula": "Sr2P2S6", "space_group": "P2_1/c", "property": "Seebeck coefficient against doping and temperature", "of": {"carriers": "holes"}, "method": {"name": "Boltzmann equation at a constant relaxation time, on HSE06's bands with spin–orbit coupling, as our own script fitted them to its levels and r²SCAN's", "program": "The DFT code and BoltzTraP2 26.3.1", "known_error": "In our only tests with gaps over 1 eV in r²SCAN, on three oxides and TiCoSb, whose gaps reach 2.2 eV, it fell short of all 14 measured coefficients, typically by a third. Our checks add no k-points between the lines that a note describes, so a value can occasionally be off by several times what they show, above all where many bands cross near an edge, as in a supercell."}, "notes": ["Each mass is that of one parabolic band with as many holes and the same conductivity or Seebeck coefficient.", "The values without an axis are for grains of all orientations side by side. In so low a symmetry the axes are the conductivity's principal ones, which are found anew at each doping and temperature.", "While one sign of carrier conducts, the coefficient depends on how the relaxation time changes with energy, and not on its length. The second set of values has scattering in proportion to the density of states, which in doped crystals missed measurements by more, nearly always falling short, and sometimes had the wrong sign.", "The highest power factor is sought among the dopings of 10¹⁷ to 10²¹ per cm³ that give the coefficient the carriers' own sign, and leave the Fermi level within 0.5 eV of the gap.", "Doping only moves the Fermi level in the static crystal's bands, which is crude at 10²¹ per cm³. Phonon drag and polarons are left out, and whether the crystal can be so doped or so heated isn't calculated.", "The remaining notes are on the crystal's structure and ground state.", "The gap in r²SCAN is typically 20 to 30% too narrow, by our tests."], "structure": {"cell": {"a": 6.717, "b": 7.632, "c": 11.436, "beta": 124.27}, "sites": [["Sr", "4e", 0.2092, 0.1132, 0.2493], ["P", "4e", 0.1285, 0.6071, 0.0655], ["S", "4e", 0.0894, 0.2025, 0.9415], ["S", "4e", 0.2794, 0.688, 0.9633], ["S", "4e", 0.3602, 0.5037, 0.2589]], "relaxed_in": "r²SCAN", "starting_structure": "a calculated one from the Materials Project"}, "values": {"net_doping_per_cm3": [1e+18, 1e+19, 1e+20, 1e+21], "seebeck_coefficient_microvolt_per_K": {"300 K": [668, 470, 274, 94], "600 K": [737, 538, 340, 147], "900 K": [773, 574, 376, 179]}, "seebeck_coefficient_with_scattering_by_density_of_states_microvolt_per_K": {"300 K": [639, 441, 245, 63], "600 K": [704, 506, 308, 113], "900 K": [742, 544, 346, 149]}, "seebeck_coefficient_by_axis_microvolt_per_K": {"best conducting": {"300 K": [671, 473, 275, 86], "600 K": [729, 530, 332, 136], "900 K": [762, 564, 366, 169]}, "second": {"300 K": [665, 467, 272, 107], "600 K": [745, 547, 349, 157], "900 K": [781, 583, 384, 186]}, "third": {"300 K": [666, 468, 271, 97], "600 K": [744, 545, 348, 158], "900 K": [785, 586, 388, 194]}}, "conductivity_over_relaxation_time_1e18_per_ohm_m_s": {"300 K": [0.013, 0.13, 1.3, 11], "600 K": [0.0097, 0.096, 0.95, 8.2], "900 K": [0.0073, 0.073, 0.72, 6.4]}, "conductivity_over_relaxation_time_by_axis_1e18_per_ohm_m_s": {"best conducting": {"300 K": [0.02, 0.2, 2.0, 16], "600 K": [0.015, 0.15, 1.4, 12], "900 K": [0.011, 0.11, 1.0, 9.0]}, "second": {"300 K": [0.011, 0.11, 1.1, 9.2], "600 K": [0.0088, 0.088, 0.86, 7.7], "900 K": [0.0069, 0.069, 0.68, 6.2]}, "third": {"300 K": [0.0075, 0.075, 0.73, 5.9], "600 K": [0.0056, 0.056, 0.55, 4.9], "900 K": [0.0044, 0.044, 0.44, 4.0]}}, "fermi_level_below_the_valence_band_top_eV": {"300 K": [-0.14, -0.08, -0.02, 0.07], "600 K": [-0.34, -0.22, -0.1, 0.04], "900 K": [-0.56, -0.38, -0.2, -0.01]}, "conductivity_mass_in_electron_masses": {"300 K": [2.2, 2.2, 2.2, 2.7], "600 K": [2.9, 2.9, 3.0, 3.4], "900 K": [3.9, 3.9, 3.9, 4.4]}, "seebeck_mass_in_electron_masses": {"300 K": [3.9, 3.9, 3.8, 3.4], "600 K": [3.3, 3.3, 3.3, 3.0], "900 K": [2.9, 2.9, 2.9, 2.7]}, "highest_power_factor_over_relaxation_time_1e10_W_per_m_K2_s": {"300 K": 12, "600 K": 19, "900 K": 21}, "doping_at_that_power_factor_per_cm3": {"300 K": 3e+20, "600 K": 6e+20, "900 K": 9e+20}, "seebeck_coefficient_at_that_power_factor_microvolt_per_K": {"300 K": 173, "600 K": 185, "900 K": 192}, "gap_of_these_bands_eV": 4.27}, "ground_state": {"method": "r²SCAN", "program": "dft", "energy_above_hull_meV_per_atom": 0, "magnetic_order": "none"}, "notes_on_the_results": {"notes": ["The bands are r²SCAN's, corrected by a fit to HSE06's own levels at 35 k-points. Near the edges the fit misses a point that is left out of it by about 4 meV, on average.", "The bands have a gap of 4.27 eV, against a gap of 3.55 eV in r²SCAN with spin–orbit coupling.", "Within 0.3 eV of their top, the valence bands have maxima at the zone-boundary point k = (0.5, 0, 0) (one valley), at a point near k = (0.47, 0.19, −0.32) (4 valleys), at the zone-boundary point k = (0.5, 0, −0.5) (one valley, 0.02 eV lower) and at the zone-boundary point k = (0.5, 0.5, 0) (one valley, shared by 2 bands, 0.29 eV lower). Here k is in the reciprocal axes of the conventional cell. Valleys with a barrier of under 15 meV between them count as one. Where two bands cross, the interpolation can make the crossing look like a valley.", "The sums count the calculated bands' states within 1.2 eV of the band edges, with BoltzTraP2's limit on the Fermi function's argument (fd._FD_XMAX) set to 60. For the second set, our script finds the mean squared velocity at each energy in bins of 0.005 meV, on up to eight randomly shifted k-meshes.", "BoltzTraP2 interpolated the bands from 478 k-points that symmetry leaves distinct, and misses further points near the edges by about 1 meV. The crystal's lattice planes lie up to 9.5 Å apart, so each k-point near a band edge was put on a line of 12 across the zone, at right angles to those planes. As a check, the sums were repeated with lines of half as many, and with a Fourier series that is smoother from one line to the next, each time with other random shifts. That changes the given tables of Seebeck coefficients and conductivities by 4% or less, with a coefficient's size taken as at least 86 μV/K and at most 500."]}, "run_times": {"this_property": ["r²SCAN+SOC single point with band energies, 11 runs (20 atoms, 24 k-points): from 12 s (bands at 5 k-points) to 4.1 min (bands at 80 k-points) on 16 vCPUs, summing to 15 min.", "Gaussian-process model of a hybrid's correction to the bands, 3 runs: 2 to 3 s each on 4 vCPUs (AMD EPYC), summing to 7 s.", "HSE06+SOC single point with band energies, 2 runs (20 atoms, 8 k-points, light settings): 2.8 min (bands at 12 k-points) and 3.6 min (bands at 18 k-points) on 32 vCPUs (AMD EPYC).", "BoltzTraP2, band interpolation and Boltzmann transport, 3 runs (20 atoms, 23 bands): from 20 s (274 irreducible k-points) to 23 s (478 irreducible k-points) on 4 vCPUs (AMD EPYC), summing to 66 s.", "BoltzTraP2, band interpolation and search for valleys (20 atoms, 23 bands, 164 irreducible k-points): 3 s on 4 vCPUs (AMD EPYC).", "Together these used 7.4 vCPU-hours."]}}